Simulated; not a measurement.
{"formula": "ScTa2Fe3", "space_group": "P4/mmm", "property": "magnetic ground state among collinear orders", "method": {"name": "r²SCAN", "program": "dft", "known_error": "On metals of V to Ni other than oxides and halides in our tests, it told rightly whether a magnet has a net moment or is an antiferromagnet in 82 of 96, made strong magnets' net moments 14% too large on average, and gave moments to 13 of 22 that have no magnetic order. Its competing phases and elements may have used any of our builds. Put on one zero, their energies agreed within 0.13 meV per atom in nine of ten, but about one magnetic run in fifty ended in another state."}, "notes": ["The moments are spins alone, and a site's is that within a sphere whose radius is about 0.4 of its atom's shortest bond.", "A label such as Fe1 counts that element's sites, in the structure's order.", "The values with spin–orbit coupling rest on a further run, with no atom moved and the spins started along c. All the others leave it out.", "r²SCAN puts the magnetic metals Cr, Fe and Co too low in energy beside many of their compounds, so one that has been made can seem unstable, most of all where that element is among its competing phases.", "Plain r²SCAN's moments in the antiferromagnetic metals that we tested were about right where the measured ones are large, but 1 to 2 μB too high where those are about 2 μB or less. Plain r²SCAN also gives moments, small or large, to many metals that have no magnetic order."], "caution": "Some of these results are doubtful; see the notes after them.", "structure": {"cell": {"a": 3.055, "c": 9.435}, "sites": [["Sc", "1a", 0, 0, 0], ["Ta", "2g", 0, 0, 0.3338], ["Fe", "1d", 0.5, 0.5, 0.5], ["Fe", "2h", 0.5, 0.5, 0.1868]], "relaxed_in": "r²SCAN", "starting_structure": "a calculated one from the Alexandria database"}, "values": {"magnetic_order": "antiferromagnetic", "kind_of_order_is_decided_in_this_method": true, "net_moment_μB_per_formula_unit": 0.0, "site_moments_μB": {"Fe1": [1.42, -1.42], "Fe2": [1.36, -1.36]}, "with_spin_orbit": {"sizes_of_spin_moments_μB": {"Fe": 1.37}}, "without_it_on_the_same_k_points": {"sizes_of_spin_moments_μB": {"Fe": 1.37}}, "list_of_orders": [{"order": "the ground state's order (spins opposed in none of the Fe1–Fe2 pairs at 2.94 Å, half of the Fe1–Fe1 pairs at 3.06 Å and none of the Fe2–Fe2 pairs at 3.47 Å)", "energy_meV_per_magnetic_atom": -25}, {"order": "spins opposed in all of the Fe1–Fe2 pairs at 2.94 Å, none of the Fe1–Fe1 pairs at 3.06 Å and all of the Fe2–Fe2 pairs at 3.47 Å", "energy_meV_per_magnetic_atom": -13.2}, {"order": "spins opposed in all of the Fe1–Fe2 pairs at 2.94 Å, none of the Fe1–Fe1 pairs at 3.06 Å and none of the Fe2–Fe2 pairs at 3.47 Å", "energy_meV_per_magnetic_atom": -5.7}, {"order": "parallel spins (0.9 to 1.3 μB on Fe)", "energy_meV_per_magnetic_atom": 0}]}, "ground_state": {"method": "r²SCAN", "program": "dft", "energy_above_hull_meV_per_atom": 75}, "notes_on_the_results": {"notes": ["By their coarse meshes of k-points, the list's energies can be several meV off.", "Spins are parallel out to 2.95 Å, and opposed in half of the Fe1–Fe1 pairs at 3.06 Å and in half of the Fe2–Fe2 pairs at 3.06 Å. The spins form alternating (100) layers, 3.1 Å apart.", "This is the lowest state found from 20 collinear starts. The list's distances and energies, per Fe, are from rougher runs with fewer k-points, on the structure relaxed from parallel spins. With the two compared states relaxed and with the full k-points, this state lies 33 meV per Fe below parallel spins. The list leaves out further states, from +3.7 up.", "In its magnetic order, a distortion strains the crystal by up to 1.0%, which is averaged out in the structure that is given."]}}